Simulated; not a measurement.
{"formula": "NaPbYCl6", "space_group": "P-31c", "property": "band gap", "method": {"name": "HSE06, without phonons or spin–orbit coupling, but for the values that name the coupling", "program": "dft", "known_error": "In our tests on ten halides of Tl or Pb, HSE06 without spin–orbit coupling missed the measured gap by 0.3 eV on average, either way."}, "notes": ["The change that spin–orbit coupling makes to the gap is from HSE06 made self-consistent with it.", "In our tests on five halides of Tl or Pb, HSE06's gap with the coupling was 0.4 to 1.0 eV narrower than the measured one."], "structure": {"cell": {"a": 6.906, "c": 12.255}, "sites": [["Na", "2c", "1/3", "2/3", 0.25], ["Pb", "2b", 0, 0, 0], ["Y", "2d", "2/3", "1/3", 0.25], ["Cl", "12i", 0.0121, 0.3576, 0.6283]], "relaxed_in": "r²SCAN+rVV10", "starting_structure": "a calculated one from the Alexandria database"}, "values": {"band_gap_eV": 4.93, "gap_type": "indirect", "valence_top_at": "Γ", "conduction_bottom_at": "M", "least_direct_gap_eV": 5.18, "least_direct_gap_at": "Γ", "band_gap_with_spin_orbit_eV": 4.15, "least_direct_gap_with_spin_orbit_eV": 4.24}, "ground_state": {"method": "r²SCAN+rVV10", "program": "dft", "energy_above_hull_meV_per_atom": 26, "band_gap_eV": 4.29, "band_gap_with_spin_orbit_eV": 3.56, "magnetic_order": "none"}, "run_times": {"this_property": ["HSE06 single point with band energies, 2 runs (18 atoms, 12 k-points): 23 s (bands at 1 k-point) and 39 s (bands at 4 k-points) on 16 vCPUs (Intel Xeon).", "HSE06+SOC single point with band energies (18 atoms, 12 k-points, bands at 1 k-point): 79 s on 32 vCPUs (Intel Xeon).", "Together these used 59 vCPU-minutes."]}}